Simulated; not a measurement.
{"formula": "CsRbCaBr4", "space_group": "I4mm", "property": "spin–orbit splittings at the band edges", "method": {"name": "r²SCAN with spin–orbit coupling", "program": "dft", "known_error": "In our tests on 11 semiconductors with no atom heavier than tellurium, r²SCAN's split-off energies were typically 5% under the measured ones (in Carrier and Wei, arXiv:cond-mat/0403409), while its gaps are usually too narrow, and its spin splittings have had only one test against measurement (Sakano et al., arXiv:1205.3005)."}, "notes": ["The bands, and so the gap, were made self-consistent with spin–orbit coupling, with no atom moved.", "Coordinates of k are in the reciprocal axes of the conventional cell.", "The remaining notes are on the crystal's structure and ground state.", "The gap of a halide in r²SCAN+rVV10 is typically 25 to 35% too narrow, by our tests."], "structure": {"cell": {"a": 5.592, "c": 17.548}, "sites": [["Cs", "2a", 0, 0, 0], ["Rb", "2a", 0, 0, 0.281], ["Ca", "2a", 0, 0, 0.64], ["Br", "2a", 0, 0, 0.4761], ["Br", "2a", 0, 0, 0.8027], ["Br", "4b", 0, 0.5, 0.1441]], "relaxed_in": "r²SCAN+rVV10", "starting_structure": "a calculated one from the Alexandria database"}, "values": {"r²SCAN_gap_without_the_coupling_eV": 4.99, "r²SCAN_gap_with_the_coupling_eV": 4.93, "valence_top_at": "zone-boundary point k = (0.5, 0.5, 0)", "conduction_bottom_at": "Γ", "valence_spin_splitting_meV": 0, "valence_spin_splitting_coefficient_α_eV_Å": "under 0.05", "conduction_spin_splitting_meV": 0, "conduction_spin_splitting_coefficient_α_eV_Å": "under 0.05"}, "ground_state": {"method": "r²SCAN+rVV10", "program": "dft", "energy_above_hull_meV_per_atom": 27, "magnetic_order": "none"}, "notes_on_the_results": {"notes": ["Without the coupling, neither edge is a threefold level that lies clear of the other bands, so no split-off energy is given.", "Spins at the valence edge: the band's two branches lie within 1 meV of each other. Near the zone-boundary point k = (0.5, 0.5, 0) they have no splitting that is linear in k, or one with a coefficient under 0.05 eV Å. The fit gives about 0.048, which is too small to be resolved here.", "Spins at the conduction edge: the band's two branches lie within 1 meV of each other. Near Γ they have no splitting that is linear in k, or one with a coefficient under 0.05 eV Å."]}, "run_times": {"this_property": ["r²SCAN single point, 2 runs (7 atoms): 7 s (32 k-points) and 9 s (147 k-points) on 4 vCPUs (Intel Xeon).", "r²SCAN single point with band energies, 2 runs (7 atoms, 32 k-points): 14 s (bands at 14 k-points) and 25 s (bands at 50 k-points) on 4 vCPUs (Intel Xeon).", "r²SCAN+SOC single point with band energies (7 atoms, 32 k-points, with a search for the band edges over many further k-points): 12 s on 16 vCPUs (AMD EPYC).", "Together these used 6.9 vCPU-minutes."]}}